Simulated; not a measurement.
{"formula": "Ba20Ga5Ir7O44", "space_group": "Pm", "property": "relaxed structure and formation energy", "method": {"name": "r²SCAN", "program": "dft", "known_error": "On oxides and halides in our tests, it missed measured formation enthalpies by 0.07 eV per atom and volumes by 1% on average. Its competing phases and elements may have used any of our builds. Put on one zero, their energies agreed within 0.13 meV per atom in nine of ten, but about one magnetic run in fifty ended in another state."}, "notes": ["A learned potential took the relaxation's first steps, and DFT finished it. No distortion of lower symmetry was looked for, except any that an order of spins or orbitals brings, so the crystal may be unstable against one.", "The values with spin–orbit coupling rest on a further run, with no atom moved and the spins started along c. All the others leave it out.", "The hull is built from a list of measured and predicted phases of these elements, in the same method. Most of those were relaxed by a learned potential and then loosely by DFT, which in a few left the potential's cell as it was.", "In our tests the cohesive energies of 22 transition metals missed by 0.4 eV per atom on average, and a compound carries its elements' errors in proportion.", "A label such as Ba1 counts that element's sites, in the structure's order.", "The formation energy is relative to bcc Ba, α-Ga, fcc Ir and O₂ molecules.", "Our list of phases has no other structure of this formula, so none was compared.", "Its gap is called direct or indirect in the zone of the magnetic cell, which is twice as large as the crystal's primitive cell and folds its bands.", "Its band edges weren't searched for again with spin–orbit coupling, so its gap with that may be too wide. Its two gaps alone don't show whether spin–orbit coupling has inverted the bands.", "The magnetic orders were compared without spin–orbit coupling, which is strong on Ir, and can change which is lowest.", "r²SCAN can choose the wrong magnetic order, or give one to a crystal that really has none."], "caution": "Some of these results are doubtful; see the notes after them.", "structure": {"cell": {"a": 11.176, "b": 5.791, "c": 18.864, "beta": 90.23}, "sites": [["Ba", "1a", 0, 0, 0], ["Ba", "1a", 0.0658, 0, 0.7327], ["Ba", "1a", 0.1462, 0, 0.1969], ["Ba", "1a", 0.2253, 0, 0.5317], ["Ba", "1a", 0.3546, 0, 0.0321], ["Ba", "1a", 0.4335, 0, 0.6958], ["Ba", "1a", 0.5103, 0, 0.2467], ["Ba", "1a", 0.585, 0, 0.5011], ["Ba", "1a", 0.671, 0, 0.9223], ["Ba", "1a", 0.9073, 0, 0.4177], ["Ba", "1b", 0.0091, 0.5, 0.599], ["Ba", "1b", 0.0824, 0.5, 0.3414], ["Ba", "1b", 0.174, 0.5, 0.9221], ["Ba", "1b", 0.4088, 0.5, 0.4214], ["Ba", "1b", 0.4944, 0.5, 0.8427], ["Ba", "1b", 0.5707, 0.5, 0.096], ["Ba", "1b", 0.6497, 0.5, 0.6424], ["Ba", "1b", 0.7262, 0.5, 0.3088], ["Ba", "1b", 0.8575, 0.5, 0.8065], ["Ba", "1b", 0.9355, 0.5, 0.1442], ["Ga", "1a", 0.2761, 0, 0.3595], ["Ga", "1a", 0.3031, 0, 0.8587], ["Ga", "1a", 0.8439, 0, 0.5989], ["Ga", "1b", 0.7751, 0.5, 0.4818], ["Ga", "1b", 0.8066, 0.5, 0.9804], ["Ir", "1a", 0.7475, 0, 0.7362], ["Ir", "1a", 0.7485, 0, 0.1083], ["Ir", "1a", 0.827, 0, 0.2328], ["Ir", "1b", 0.2486, 0.5, 0.7306], ["Ir", "1b", 0.2546, 0.5, 0.1074], ["Ir", "1b", 0.3304, 0.5, 0.6071], ["Ir", "1b", 0.3334, 0.5, 0.2317], ["O", "1a", 0.006, 0, 0.5792], ["O", "1a", 0.129, 0, 0.3994], ["O", "1a", 0.1826, 0, 0.9216], ["O", "1a", 0.4052, 0, 0.4168], ["O", "1a", 0.4518, 0, 0.8982], ["O", "1a", 0.5882, 0, 0.0676], ["O", "1a", 0.6584, 0, 0.6466], ["O", "1a", 0.7277, 0, 0.3195], ["O", "1a", 0.8523, 0, 0.818], ["O", "1a", 0.9254, 0, 0.1407], ["O", "1b", 0.0823, 0.5, 0.7619], ["O", "1b", 0.1562, 0.5, 0.1995], ["O", "1b", 0.2302, 0.5, 0.5206], ["O", "1b", 0.3541, 0.5, 0.0204], ["O", "1b", 0.4273, 0.5, 0.701], ["O", "1b", 0.4944, 0.5, 0.2708], ["O", "1b", 0.6288, 0.5, 0.4392], ["O", "1b", 0.6784, 0.5, 0.9221], ["O", "1b", 0.9007, 0.5, 0.4213], ["O", "1b", 0.9525, 0.5, 0.9391], ["O", "2c", 0.1507, 0.2667, 0.07], ["O", "2c", 0.2158, 0.2684, 0.6532], ["O", "2c", 0.2836, 0.2601, 0.303], ["O", "2c", 0.2921, 0.2629, 0.8041], ["O", "2c", 0.3708, 0.2688, 0.1544], ["O", "2c", 0.4336, 0.2666, 0.5701], ["O", "2c", 0.6489, 0.2361, 0.773], ["O", "2c", 0.7109, 0.2307, 0.1856], ["O", "2c", 0.7856, 0.2437, 0.5393], ["O", "2c", 0.7984, 0.2397, 0.0366], ["O", "2c", 0.8529, 0.2251, 0.6865], ["O", "2c", 0.9306, 0.2334, 0.2705]], "relaxed_in": "r²SCAN", "before_relaxation": {"source": "a guess, made by putting other elements into another crystal's structure, and relaxing or resizing it with learned potentials", "space_group": "Pm", "cell": {"a": 11.198, "b": 5.818, "c": 18.871, "beta": 90.1}, "sites": [["Ba", "1a", 0, 0, 0], ["Ba", "1a", 0.0635, 0, 0.7327], ["Ba", "1a", 0.1448, 0, 0.1975], ["Ba", "1a", 0.226, 0, 0.5332], ["Ba", "1a", 0.353, 0, 0.0327], ["Ba", "1a", 0.4382, 0, 0.6971], ["Ba", "1a", 0.5121, 0, 0.241], ["Ba", "1a", 0.5841, 0, 0.5015], ["Ba", "1a", 0.6716, 0, 0.9191], ["Ba", "1a", 0.9095, 0, 0.4201], ["Ba", "1b", 0.0052, 0.5, 0.6021], ["Ba", "1b", 0.0811, 0.5, 0.3402], ["Ba", "1b", 0.1718, 0.5, 0.9228], ["Ba", "1b", 0.4088, 0.5, 0.422], ["Ba", "1b", 0.496, 0.5, 0.8419], ["Ba", "1b", 0.5689, 0.5, 0.1001], ["Ba", "1b", 0.6492, 0.5, 0.6421], ["Ba", "1b", 0.7284, 0.5, 0.3073], ["Ba", "1b", 0.8534, 0.5, 0.8062], ["Ba", "1b", 0.9367, 0.5, 0.1427], ["Ga", "1a", 0.2767, 0, 0.3597], ["Ga", "1a", 0.3035, 0, 0.8591], ["Ga", "1a", 0.8419, 0, 0.5985], ["Ga", "1b", 0.774, 0.5, 0.4802], ["Ga", "1b", 0.8054, 0.5, 0.9799], ["Ir", "1a", 0.7487, 0, 0.7348], ["Ir", "1a", 0.7498, 0, 0.1084], ["Ir", "1a", 0.8277, 0, 0.2307], ["Ir", "1b", 0.2487, 0.5, 0.7308], ["Ir", "1b", 0.254, 0.5, 0.1089], ["Ir", "1b", 0.3295, 0.5, 0.6088], ["Ir", "1b", 0.3318, 0.5, 0.2311], ["O", "1a", 0.0044, 0, 0.5772], ["O", "1a", 0.1299, 0, 0.3997], ["O", "1a", 0.1835, 0, 0.9226], ["O", "1a", 0.4031, 0, 0.4189], ["O", "1a", 0.4516, 0, 0.8989], ["O", "1a", 0.5881, 0, 0.0729], ["O", "1a", 0.6634, 0, 0.6434], ["O", "1a", 0.7309, 0, 0.3165], ["O", "1a", 0.8517, 0, 0.8185], ["O", "1a", 0.9255, 0, 0.1389], ["O", "1b", 0.0844, 0.5, 0.7616], ["O", "1b", 0.1562, 0.5, 0.2004], ["O", "1b", 0.2326, 0.5, 0.5232], ["O", "1b", 0.3509, 0.5, 0.0224], ["O", "1b", 0.425, 0.5, 0.7015], ["O", "1b", 0.4936, 0.5, 0.2655], ["O", "1b", 0.6276, 0.5, 0.4376], ["O", "1b", 0.6793, 0.5, 0.9203], ["O", "1b", 0.8972, 0.5, 0.4175], ["O", "1b", 0.9518, 0.5, 0.9393], ["O", "2c", 0.1496, 0.2676, 0.0703], ["O", "2c", 0.2167, 0.2633, 0.6552], ["O", "2c", 0.2856, 0.2611, 0.3033], ["O", "2c", 0.2912, 0.2626, 0.8045], ["O", "2c", 0.3678, 0.2613, 0.1555], ["O", "2c", 0.4335, 0.2676, 0.571], ["O", "2c", 0.6469, 0.2371, 0.7709], ["O", "2c", 0.7139, 0.2384, 0.1837], ["O", "2c", 0.7868, 0.2433, 0.537], ["O", "2c", 0.7956, 0.2384, 0.0356], ["O", "2c", 0.8553, 0.2259, 0.6861], ["O", "2c", 0.9318, 0.2327, 0.2688]]}}, "values": {"formation_energy_eV_per_atom": -2.284, "energy_above_hull_meV_per_atom": 0, "cohesive_energy_eV_per_atom": 5.31, "band_gap_eV": 0.23, "gap_is_direct": false, "least_direct_gap_eV": 0.26, "density_g_per_cm3": 7.0, "volume_Å3_per_atom": 16.06, "magnetic_order": "antiferromagnetic", "kind_of_order_is_decided_in_this_method": true, "net_moment_μB_per_formula_unit": 0.0, "formation_energy_with_spin_orbit_eV_per_atom": -2.293, "band_gap_with_spin_orbit_eV": 0.17, "dimensions_of_bonding": 3, "is_polar": true, "nearest_neighbours_Å": {"Ga–O": 1.8, "Ir–O": 1.89, "Ba–O": 2.48}, "neighbours": {"Ba1 and Ba15": "8 O (6 at 2.53 to 2.79 and 2 at 3.12 to 3.16 Å) [more O from 3.71 Å]", "Ba2": "10 O at 2.74 to 3.24 Å [1 more O at 3.79 Å]", "Ba3, Ba6 and Ba20": "11 O at 2.67 to 3.12 Å", "Ba4, Ba5, Ba18 and Ba19": "9 O at 2.61 to 2.97 Å", "Ba7 and Ba16": "11 O at 2.78 to 3.50 Å and 1 Ga at 3.38 to 3.43 Å", "Ba8 and Ba12": "8 O at 2.53 to 3.16 Å [1 more O at 3.76 to 3.78 Å]", "Ba9": "9 O (1 at 2.49 and 8 at 2.83 to 3.14 Å)", "Ba10 and Ba13": "9 O at 2.50 to 3.24 Å", "Ba11": "11 O (10 at 2.86 to 3.18 and 1 at 3.56 Å) and 3 Ga (1 at 3.42 and 2 at 3.43 Å)", "Ba14": "9 O at 2.48 to 3.12 Å", "Ba17": "11 O at 2.72 to 3.08 Å", "Ga1, Ga2, Ga4 and Ga5": "4 O at 1.80 to 1.85 Å [GaO₄ tetrahedron, angles 106 to 119°]", "Ga3": "6 O at 1.85 to 2.26 Å [GaO₆ octahedron, uneven bonds, angles 74 to 102°]", "Ir1": "6 O at 1.89 to 1.99 Å [IrO₆ octahedron, angles 82 to 93°]", "Ir2, Ir3, Ir4, Ir5, Ir6 and Ir7": "6 O at 1.91 to 2.08 Å and 1 Ir at 2.50 to 2.51 Å [IrO₆ octahedron, angles 81 to 95°]", "O1": "1 Ga at 1.85 Å and 5 Ba at 2.61 to 3.24 Å", "O2, O5, O17 and O20": "1 Ga at 1.81 to 1.82 Å and 4 Ba (2 at 2.48 to 2.75 and 2 at 3.12 to 3.16 Å)", "O3": "1 Ga at 1.80 Å and 4 Ba (1 at 2.53, 1 at 2.83 and 2 at 2.90 Å)", "O4, O18 and O19": "1 Ga at 1.80 to 1.81 Å and 5 Ba (1 at 2.53 to 2.56, 3 at 2.88 to 2.97 and 1 at 3.42 to 3.56 Å)", "O6, O8, O9, O13, O14 and O16": "1 Ir at 1.93 to 1.99 Å and 4 Ba at 2.69 to 3.00 Å", "O7 and O31": "1 Ir at 1.96 to 1.99 Å, 1 Ga at 2.11 to 2.26 Å (Ir–O–Ga 83 to 86°) and 4 Ba at 2.68 to 2.90 Å", "O10, O12, O15, O22, O25 and O28": "2 Ir at 2.02 to 2.08 Å (74 to 76° apart) and 4 Ba at 2.67 to 3.06 Å", "O11, O21, O26, O27 and O32": "1 Ir at 1.89 to 1.95 Å and 5 Ba at 2.64 to 3.19 Å", "O23, O24 and O30": "1 Ga at 1.84 to 1.85 Å, 1 Ir at 2.01 to 2.02 Å (Ga–O–Ir 164 to 165°) and 4 Ba at 2.74 to 3.24 Å", "O29": "2 Ga at 1.84 and 1.92 Å (164° apart) and 4 Ba at 2.74 to 3.11 Å"}, "shortest_distances_of_other_pairs_Å": {"Ga–Ir": 2.81, "Ba–Ga": 3.3, "Ba–Ir": 3.41, "Ga–Ga": 3.72, "Ba–Ba": 3.78}, "lowest_mixture_of_other_formulas": [{"formula": "Ba5GaIr2O11", "space_group": "Pnma", "share_of_atoms": 0.781, "formation_energy_eV_per_atom": -2.243, "structure_is_by_analogy": true}, {"formula": "Ba11Ir4O24", "space_group": "I4_1/a", "share_of_atoms": 0.096, "formation_energy_eV_per_atom": -2.172, "structure_is_by_analogy": true}, {"formula": "Ba4Ga2O7", "space_group": "P2_1/c", "share_of_atoms": 0.062, "formation_energy_eV_per_atom": -2.658, "structure_is_from": "the Materials Project"}, {"formula": "Ba3Ga4O9", "space_group": "P-1", "share_of_atoms": 0.06, "formation_energy_eV_per_atom": -2.528, "structure_is_from": "the Materials Project"}], "energy_above_that_mixture_meV_per_atom": -5}, "notes_on_the_results": {"notes": ["Through its 8 to 11 O, each Ba shares faces with 4 to 8 Ba, 0 to 3 Ga and 0 to 5 Ir, edges with 0 to 5 Ba and 0 to 2 Ga, and corners with 6 to 10 Ba, 0 to 2 Ga and 0 to 3 Ir. Through its 4 to 6 O, each Ga shares faces with 0 to 7 Ba and 0 to 1 Ir, edges with 0 to 7 Ba, and corners with 2 to 4 Ba, 0 to 2 Ga (Ga–O–Ga 164°) and 0 to 2 Ir. Through its 6 O, each Ir shares faces with 7 Ba, 0 to 1 Ga and 0 to 1 Ir, and corners with 4 to 5 Ba and 0 to 2 Ga.", "The relaxed crystal is itself among the listed phases, one built by analogy with a form of Ba₂₀Ga₅Ru₇O₄₄.", "Without a U, the gap in r²SCAN of a compound with moments on an open d shell can be several times too narrow."]}, "run_times": {"relaxation_and_ground_state": ["The learned potential PET-MAD, first guess at the structure, which DFT may not use (76 atoms): 40 s on 4 vCPUs (Intel Xeon).", "r²SCAN single point, 23 runs: from 28 s (76 atoms, 8 k-points, spin-polarised) to 16 min (152 atoms, 36 k-points, spin-polarised) on 16 vCPUs, summing to 55 min.", "r²SCAN relaxation (76 atoms, 36 k-points, spin-polarised, 8 steps): 4.8 min on 16 vCPUs (AMD EPYC).", "r²SCAN single point with band energies, 3 runs (152 atoms, spin-polarised): from 7.3 min (9 k-points, bands at 13 k-points) to 28 min (36 k-points, bands at 53 k-points) on 16 vCPUs, summing to 50 min.", "r²SCAN+SOC single point with band energies (152 atoms, 9 k-points, bands at 13 k-points): 15 min on 32 vCPUs (AMD EPYC).", "Together these used 37 vCPU-hours."]}}